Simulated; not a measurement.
{"formula": "KDyMo2O8", "space_group": "Pbcn", "property": "band gap under pressure", "method": {"name": "r²SCAN, from cells of slightly less and more volume with the shape and atoms relaxed, at 0 K", "program": "our DFT code", "known_error": "In our tests of r²SCAN on nine mostly stiff crystals without moments, the gap's dE/d ln V was on average 1.0 eV from the measured one and its dE/dP 7 meV per GPa, though a soft crystal's error per GPa can be many times that; none of those tests used our PAW files with 4f in the core."}, "notes": ["With 4f held in the core, the band edges are those of the other electrons, and the real crystal may have a 4f level between them.", "The remaining notes are on the crystal's structure and ground state.", "Dy is calculated as trivalent, with its 4f electrons held in the core, so their moment and levels are left out. Its PAW file is pslibrary's, regenerated with an added f projector that was set by agreement with VASP.", "The gap in r²SCAN is usually too narrow, but the 4f levels that are left out, above all Pr's and Tb's, can really lie inside a wide gap, and make the real one narrower still."], "caution": "Some of these results are doubtful; see the notes after them.", "structure": {"cell": {"a": 5.066, "b": 18.485, "c": 7.926}, "sites": [["K", "4c", 0, 0.2263, 0.25], ["Dy", "4c", 0, 0.9957, 0.25], ["Mo", "8d", 0.0204, 0.3992, 0.511], ["O", "8d", 0.107, 0.3128, 0.9829], ["O", "8d", 0.2315, 0.4023, 0.3337], ["O", "8d", 0.2408, 0.4069, 0.6861], ["O", "8d", 0.2506, 0.4654, 0.0029]], "relaxed_in": "r²SCAN", "starting_structure": "a measured one from the Crystallography Open Database"}, "values": {"gap_slope_with_pressure_meV_per_GPa": -2.2, "gap_slope_with_log_volume_eV": 0.07, "least_direct_gap_slope_with_log_volume_eV": 0.07, "hydrostatic_bulk_modulus_GPa": 31.0}, "ground_state": {"method": "r²SCAN", "program": "our DFT code", "energy_above_hull_meV_per_atom": 0, "band_gap_eV": 3.94, "magnetic_order_without_4f_moments": "none"}, "notes_on_the_results": {"notes": ["With 2% less and more volume (steps of 0.02 in ln V), and the shape and atoms relaxed, the pressure changes by +0.65 and −0.59 GPa, which is a bulk modulus of 31.0 GPa. Each 1% of volume changes a by 0.10%, b by 0.77% and c by 0.13%.", "The r²SCAN gap changes by −3 meV when squeezed and by −1 meV when stretched, so dE/d ln V is 0.07 eV and dE/dP is −2.2 meV per GPa. The two sides differ, so that slope is rough.", "The gap stays direct, so the least direct gap has nearly the same slope.", "A slope of under 1 eV in the volume is within the method's error, so even its sign is unsure."]}, "run_times": {"this_property": ["Our DFT code, r²SCAN relaxation in a fixed cell, 8 runs (48 atoms, 48 k-points): from 34 s (1 step) to 1.9 min (3 steps) on 16 vCPUs (Intel Xeon), summing to 9.3 min.", "Our DFT code, r²SCAN single point with band energies, 3 runs (48 atoms, bands at 24 k-points): from 18 s (18 k-points) to 27 s (12 k-points) on 16 vCPUs (Intel Xeon), summing to 68 s.", "Together these used 2.8 vCPU-hours."]}}